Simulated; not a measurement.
{"formula": "Sr7Zr(BO3)6", "space_group": "R-3", "property": "point defect", "of": {"defect": "Al on Zr's site"}, "method": {"name": "HSE06 supercell at one k-point, with the atoms held where r²SCAN left them after a search in PBEsol, and corrected for its size", "program": "VASP 6.6.1, with our DFT code for the band gap and the permittivities, and pydefect 0.10.1 for the correction", "known_error": "Only two deep acceptors' levels were checked, which were 0.06 and 0.13 eV deeper than measured; it binds localised holes less deeply than our study in r²SCAN, by up to 2 eV in the widest gaps."}, "notes": ["Charges from +1 to −1 were calculated, in a supercell of 64 atoms whose images lie 9.6 Å apart. There, at one mean-value k-point, away from Γ, VASP relaxed nine defect structures with PBEsol, and then, with r²SCAN, the best at each charge that the defect held. A relaxation stops, often at its first step in the second functional, once it is predicted to gain under 4 meV more in the first or 8 meV in the second, and that gain is counted. One that runs out of steps may have up to 50 meV left. The size correction (after Kumagai and Oba) uses a static permittivity of 10.5 to 11.0 by axis.", "Only the nearest neighbours are listed, so longer bonds may be left out.", "The remaining notes are on the crystal's structure and ground state.", "The gap in r²SCAN is typically 20 to 30% too narrow, by our tests."], "caution": "Some of these results are doubtful; see the notes after them.", "values": {"host_band_gap_eV": 5.86, "stable_charges": [0, -1], "further_charges_may_be_stable": true, "transition_levels": [{"charges": "0/-1", "above_valence_band_eV": 0.84, "below_conduction_band_eV": 5.02}]}, "structure": {"cell": {"a": 12.511, "c": 9.448}, "sites": [["Sr", "3a", 0, 0, 0], ["Sr", "18f", 0.0415, 0.4618, 0.3177], ["Zr", "3b", 0, 0, 0.5], ["B", "18f", 0.055, 0.1997, 0.2426], ["O", "18f", 0.0093, 0.7441, 0.7973], ["O", "18f", 0.0423, 0.1575, 0.3837], ["O", "18f", 0.0501, 0.8678, 0.1564]], "relaxed_in": "r²SCAN", "starting_structure": "a calculated one from the Materials Cloud three-dimensional crystals database, as copied in the data set Massive Atomic Diversity"}, "ground_state": {"method": "r²SCAN", "program": "our DFT code", "energy_above_hull_meV_per_atom": 0, "magnetic_order": "none"}, "notes_on_the_results": {"notes": ["VASP then ran HSE06 on two of the defect's structures and on the perfect cell, with the atoms held. Those are the states that were stable in r²SCAN or might become so, and the hybrid hasn't tested any other charge. The valence-band top is the perfect cell's highest level, moved by r²SCAN's step from its k-point to the true top, and the gap of 5.9 eV is HSE06's by our DFT code.", "As the Fermi level rises through the gap, the defect's charge goes from 0 to −1. (0/−1) lies 0.84 eV above the valence-band top and 5.02 eV below the conduction-band bottom. No positive state was found to be stable in the gap (but no starting structure put a second hole into the first one's distortion).", "Counting from the valence-band top, the study from r²SCAN's energies, in the same gap, has (0/−1) at 1.70 eV. That study's energy at a charge of 0 isn't plain r²SCAN's, whose self-interaction tends to spread a carrier. The trapped hole's energy is taken from its orbital, as calculated in the same structure without that carrier.", "At a charge of −1, it has 6 O at 1.94 Å, where Zr had 6 O at 2.08 Å. At a charge of 0, with one unpaired electron and 90% of the atoms' spin on two O, it has 6 O at 1.91 to 1.97 Å, where Zr had 6 O at 2.08 Å.", "With self-interaction taken out, the study in r²SCAN traps a hole 1.70 eV from the valence-band top, at a charge of 0. Methods can differ by half an eV or more on such a carrier, even on one structure.", "HSE06 often makes so wide a gap too narrow, by a few tenths of an eV or, in the widest, by over 2 eV, so levels may lie further from one edge or both than is given, and one just inside the true gap may be missed."]}, "run_times": {"this_property": ["Our DFT code, r²SCAN single point (32 atoms, 3×3×3 k-mesh): 14 s on 4 vCPUs (AMD EPYC).", "Our DFT code, HSE06 single point with band energies (32 atoms, 3×3×3 k-mesh, bands at 1 k-point): 97 s on 16 vCPUs (AMD EPYC).", "Our DFT code, r²SCAN single point with band energies (32 atoms, 54 k-points, bands at 4 k-points): 9 s on 16 vCPUs (AMD EPYC).", "Our DFT code, r²SCAN DFPT Γ-point phonons, permittivity and Born charges with their ground state (32 atoms, 3×3×3 k-mesh, further k-points of its own for the field's response): 60 s on 16 vCPUs (AMD EPYC).", "pydefect, finite-size charge corrections, 17 runs: 2 to 3 s each on 4 vCPUs, summing to 37 s.", "Its runs, timed or not, include those on the perfect crystal, and the semilocal search for the defect's structures."]}}